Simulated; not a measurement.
{"material": "amorphous SiO₂/largely crystalline HfO₂ with an oxide layer of Sn, at 10.9×10¹⁴ cations/cm²", "family": "thinner and thicker dipole layers between amorphous silica and largely crystalline hafnia", "design": {"dopant": "Sn", "codopant": null, "share": 50, "cations": 12}, "added_cations_1e14_per_cm2": {"Sn": 10.88}, "method": "Learned potentials made this structure. NEP89 quenched the two films, and PET-MAD relaxed them, and then, with every mass set to 25 u, melted the middle of the stack at 5000 K, held it at 3200 K for 4.5 ps, cooled it to 1400 K in 9 ps and then to 100 K, and relaxed it. r²SCAN at 500 eV (PAW, Γ point, dipole correction) then relaxed it for up to 12 steps, towards 0.12 eV/Å. Atoms tagged 0 stayed where the potentials put them, and those tagged 2 moved as one body. The undoped stacks' and crystalline oxides' values were calculated beforehand in the DFT code, with the same PAW files. A threshold shift is the vacuum step of a blank, which is the same stack with a layer of HfO₂, less this stack's. The blank's layer has as many cations as this one. What HSE06 adds to the blank is taken from a blank with eight. No cell was tested for whether bonds still join the silica to the hafnia.", "check_against_measurements": "At this dose the method failed its check. With La, Al and Y, mean shifts from the blank were 0.37 V off, where predicting no shift gives 0.29, though the three came out in the measured order. From the stack with no layer, which wasn't the check's zero, they were 0.20 V off. The measured values were interpolated or scaled from other doses, and the other elements and quantities are unchecked at this one. No measured shift was compared for Sn.", "limits": "There is no silicon channel, gate metal or fixed charge, and the layer was put at the interface by hand. The potentials have no explicit long-range electrostatics. PET-MAD's energies favour large dipoles more than r²SCAN's do, so it probably exaggerates differences between layers. The slab's free faces can set its gap. The melt's height is fixed by an assumed volume for each oxide, which the added thickness mostly repeats.", "note": "This is one small glass. Its step scatters from glass to glass by 0.6 to 1.2 V, depending on the layer, so only the mean of many is a prediction. A state's shares are as the DFT code divides it among the atoms, and another division would give other shares.", "zero_of_the_shifts": "The blank only adds HfO₂ to HfO₂, which should shift nothing, yet its vacuum step lies 0.41 ± 0.05 V from that of the stack with no layer, for an unknown cause. So the zero of these shifts is unsure by about that much, and those from the blank were mostly more negative than the measured ones.", "threshold_shift_of_all_cells_V": {"mean": 0.073, "standard_error": 0.07, "cells": 122, "mean_from_the_stack_with_no_layer": 0.473}, "r2SCAN": {"vacuum_step_hafnia_less_silica_eV": -1.377, "slab_gap_eV": 2.321, "highest_filled_state_shares": {"O": 0.95, "Si": 0.0, "Hf": 0.03, "Sn": 0.02}, "lowest_empty_state_shares": {"O": 0.59, "Si": 0.01, "Hf": 0.03, "Sn": 0.37}, "threshold_shift_V": 0.347, "largest_force_left_eV_per_angstrom": 0.101, "dopants": {"Sn": {"effective_coordination_number": 4.77, "oxygen_bond_angstrom": 2.015, "share_of_its_oxygens_on_Si": 0.28, "share_of_its_oxygens_on_Hf": 0.46}}, "Si_O_Si_bridges": 43, "oxygens_on_one_Si": 10, "O_O_bonds": 0}, "structure_from_the_learned_potentials": {"cell_angstrom": [10.5, 10.5, 31.0], "elements": "O Si O Si O O Si Si O Si O Si O O O O Si O O O O Si Si O O O Si O O O O O Si O O O O Si O O O O Si O O Si Si Si O O O Si O O Si O O O O O O Si Si O O O O O Si Si Si Si O Hf O O Hf O O O Hf Hf O O O Hf O Hf O Hf O O Hf O O O O Hf O O O O O Hf Hf O O Hf Hf O O Hf Hf O Hf O O Hf O O O O O O O O Hf O Hf O Hf O O O O O O Hf O O O Hf Hf Hf O Sn Sn O O Sn O Sn O O Sn O O O O O Sn O O O Sn Sn O Sn Sn O O O O Sn O O O O Sn O", "tags": "001110000111110001010111100110010101011101101011111100110110000000000011112222222112121111212222121111112121222222222121111222211122121211112111111111111111111111111111111111111111", "positions_angstrom": [[10.264, 2.8, 5.594], [2.263, 7.018, 7.138], [4.643, 5.206, 13.147], [6.54, 8.17, 14.022], [4.038, 8.148, 10.64], [3.798, 2.827, 8.383], [10.419, 5.594, 7.634], [8.931, 3.667, 6.103], [3.517, 6.931, 6.135], [4.872, 8.851, 11.818], [4.132, 1.104, 10.159], [3.503, 2.595, 9.982], [1.058, 1.668, 13.006], [5.824, 9.948, 11.113], [2.628, 7.058, 8.719], [5.298, 7.05, 7.959], [6.586, 6.3, 8.552], [8.061, 7.678, 14.083], [7.691, 7.498, 8.616], [8.859, 6.37, 10.679], [1.378, 5.684, 6.955], [0.509, 0.186, 12.703], [2.813, 8.895, 14.009], [9.249, 2.187, 10.024], [0.68, 0.048, 11.12], [4.754, 1.205, 6.442], [3.985, 2.627, 6.779], [6.74, 1.577, 9.977], [4.113, 9.517, 18.254], [5.816, 10.239, 8.413], [1.142, 0.468, 6.224], [6.461, 9.774, 14.253], [9.658, 3.0, 8.664], [3.847, 9.51, 12.915], [2.437, 2.69, 6.231], [10.462, 3.913, 12.132], [10.167, 6.987, 8.41], [7.585, 5.417, 11.114], [4.287, 3.719, 10.875], [1.314, 9.446, 13.508], [7.506, 3.908, 5.317], [1.407, 8.111, 10.668], [5.607, 0.459, 9.876], [3.308, 9.922, 7.534], [2.963, 9.386, 15.524], [5.055, 7.336, 6.372], [0.564, 9.363, 10.051], [9.044, 7.445, 9.476], [6.365, 5.951, 10.142], [10.282, 1.659, 17.35], [9.506, 8.887, 10.015], [3.625, 4.717, 12.002], [1.452, 8.335, 6.63], [1.031, 9.946, 8.631], [2.741, 7.254, 10.307], [1.958, 2.647, 10.59], [5.306, 8.948, 6.148], [2.847, 5.882, 11.148], [5.88, 7.835, 12.557], [5.923, 6.235, 5.506], [10.247, 4.506, 8.816], [1.723, 9.815, 7.209], [6.281, 4.722, 6.078], [6.855, 5.044, 7.567], [4.933, 3.802, 6.15], [8.547, 2.899, 7.486], [9.44, 5.187, 6.413], [0.447, 2.175, 8.079], [0.943, 2.064, 6.51], [4.836, 10.209, 7.107], [1.31, 3.013, 12.077], [7.839, 2.335, 10.874], [2.52, 8.081, 19.972], [9.482, 1.406, 21.566], [0.739, 6.452, 25.62], [0.733, 8.894, 25.682], [9.488, 2.506, 25.259], [2.484, 6.501, 23.661], [4.234, 6.451, 25.618], [2.485, 1.254, 23.677], [2.484, 7.747, 25.25], [4.384, 4.216, 20.194], [7.952, 1.285, 15.667], [9.485, 9.226, 23.868], [7.663, 0.772, 18.412], [5.987, 2.506, 25.259], [0.786, 7.896, 21.899], [5.949, 1.492, 21.576], [3.795, 6.699, 16.851], [0.657, 4.019, 20.325], [5.982, 6.505, 23.661], [1.391, 7.013, 17.416], [0.738, 5.089, 24.143], [2.485, 3.972, 23.862], [7.736, 8.894, 25.683], [0.736, 3.651, 25.678], [4.182, 0.134, 22.015], [9.485, 7.75, 25.252], [7.953, 7.954, 21.393], [2.481, 5.294, 19.924], [5.872, 0.194, 20.082], [6.061, 2.843, 19.786], [4.157, 2.644, 21.472], [9.592, 6.747, 21.506], [4.235, 10.341, 24.159], [9.502, 2.791, 20.074], [9.488, 6.502, 23.664], [9.937, 7.643, 17.664], [7.737, 10.342, 24.162], [5.987, 3.977, 23.864], [7.737, 1.209, 25.636], [2.486, 2.504, 25.26], [0.735, 10.341, 24.16], [9.489, 3.972, 23.86], [7.739, 5.088, 24.141], [0.739, 1.207, 25.636], [4.234, 8.892, 25.68], [7.834, 4.105, 20.368], [4.237, 1.206, 25.635], [3.187, 4.481, 15.63], [0.753, 2.666, 21.882], [0.821, 4.22, 18.004], [1.973, 2.523, 19.665], [5.987, 9.23, 23.872], [7.739, 3.651, 25.674], [5.986, 1.258, 23.677], [5.985, 7.748, 25.25], [0.78, 0.123, 22.034], [7.6, 9.541, 19.973], [7.691, 0.147, 21.921], [4.235, 5.088, 24.143], [2.484, 9.227, 23.869], [4.176, 5.344, 21.963], [9.486, 1.253, 23.678], [7.798, 5.426, 22.013], [7.734, 6.454, 25.614], [5.999, 8.204, 19.931], [2.419, 1.492, 21.576], [0.795, 5.342, 21.955], [7.665, 2.67, 21.79], [4.235, 3.649, 25.676], [4.266, 9.325, 20.252], [2.54, 6.718, 21.537], [6.114, 6.862, 21.497], [1.09, 9.676, 18.075], [3.932, 2.611, 15.519], [9.832, 8.453, 14.092], [8.412, 8.987, 18.084], [2.737, 1.578, 16.633], [9.546, 5.049, 13.491], [4.896, 1.892, 13.932], [2.802, 8.502, 17.295], [9.539, 3.846, 15.051], [5.731, 2.681, 16.288], [4.154, 6.157, 14.847], [10.13, 7.723, 19.667], [7.618, 3.9, 10.621], [6.08, 5.359, 20.127], [4.295, 7.847, 21.752], [9.54, 10.243, 13.242], [9.59, 4.061, 16.994], [9.204, 6.02, 17.024], [0.102, 6.676, 13.792], [7.728, 1.887, 12.438], [1.612, 1.188, 18.179], [8.962, 0.149, 16.962], [9.491, 5.281, 20.073], [0.835, 9.262, 20.343], [2.572, 5.246, 17.639], [4.016, 4.028, 18.248], [7.958, 3.772, 18.116], [7.738, 5.317, 12.726], [2.816, 7.291, 13.947], [6.775, 1.192, 14.067], [2.414, 0.155, 20.027], [5.708, 7.318, 15.108], [9.917, 9.045, 16.003], [9.608, 10.397, 20.162], [6.604, 2.314, 17.928], [2.495, 3.846, 12.819]]}, "structure_after_r2SCAN": {"cell_angstrom": [10.5, 10.5, 31.0], "elements": "O Si O Si O O Si Si O Si O Si O O O O Si O O O O Si Si O O O Si O O O O O Si O O O O Si O O O O Si O O Si Si Si O O O Si O O Si O O O O O O Si Si O O O O O Si Si Si Si O Hf O O Hf O O O Hf Hf O O O Hf O Hf O Hf O O Hf O O O O Hf O O O O O Hf Hf O O Hf Hf O O Hf Hf O Hf O O Hf O O O O O O O O Hf O Hf O Hf O O O O O O Hf O O O Hf Hf Hf O Sn Sn O O Sn O Sn O O Sn O O O O O Sn O O O Sn Sn O Sn Sn O O O O Sn O O O O Sn O", "tags": "001110000111110001010111100110010101011101101011111100110110000000000011112222222112121111212222121111112121222222222121111222211122121211112111111111111111111111111111111111111111", "positions_angstrom": [[10.264, 2.8, 5.594], [2.263, 7.018, 7.138], [4.869, 5.298, 13.008], [6.809, 8.322, 13.809], [4.101, 8.276, 10.547], [3.798, 2.827, 8.383], [10.419, 5.594, 7.634], [8.931, 3.667, 6.103], [3.517, 6.931, 6.135], [4.969, 8.989, 11.695], [4.215, 1.137, 10.182], [3.603, 2.631, 9.974], [1.154, 1.867, 12.923], [6.019, 10.002, 11.02], [2.628, 7.058, 8.719], [5.298, 7.05, 7.959], [6.586, 6.3, 8.552], [8.319, 7.852, 13.56], [7.691, 7.498, 8.616], [8.874, 6.417, 10.685], [1.378, 5.684, 6.955], [0.626, 0.399, 12.6], [3.0, 9.156, 13.826], [9.298, 2.176, 10.014], [0.737, 0.169, 11.03], [4.754, 1.205, 6.442], [3.985, 2.627, 6.779], [6.765, 1.696, 9.883], [4.542, 9.912, 17.817], [5.816, 10.239, 8.413], [1.142, 0.468, 6.224], [6.725, 9.904, 14.124], [9.658, 3.0, 8.664], [4.0, 9.795, 12.726], [2.437, 2.69, 6.231], [10.658, 4.138, 11.903], [10.167, 6.987, 8.41], [7.599, 5.453, 11.088], [4.42, 3.776, 10.808], [1.477, 9.635, 13.334], [7.506, 3.908, 5.317], [1.473, 8.184, 10.689], [5.685, 0.528, 9.83], [3.308, 9.922, 7.534], [3.174, 9.656, 15.317], [5.055, 7.336, 6.372], [0.593, 9.406, 10.059], [9.056, 7.477, 9.466], [6.359, 5.976, 10.149], [10.711, 1.968, 16.904], [9.544, 8.898, 10.046], [3.795, 4.809, 11.915], [1.452, 8.335, 6.63], [1.031, 9.946, 8.631], [2.81, 7.345, 10.282], [2.071, 2.739, 10.542], [5.306, 8.948, 6.148], [2.989, 5.976, 11.111], [5.899, 7.946, 12.496], [5.923, 6.235, 5.506], [10.247, 4.506, 8.816], [1.723, 9.815, 7.209], [6.281, 4.722, 6.078], [6.855, 5.044, 7.567], [4.933, 3.802, 6.15], [8.547, 2.899, 7.486], [9.44, 5.187, 6.413], [0.447, 2.175, 8.079], [0.943, 2.064, 6.51], [4.836, 10.209, 7.107], [1.452, 3.188, 11.996], [7.885, 2.401, 10.796], [2.962, 8.394, 19.395], [9.93, 1.77, 21.102], [1.203, 6.832, 25.143], [1.198, 9.274, 25.204], [9.953, 2.886, 24.781], [2.949, 6.882, 23.184], [4.699, 6.831, 25.141], [2.95, 1.634, 23.2], [2.949, 8.128, 24.773], [4.867, 4.541, 19.682], [8.084, 1.44, 15.615], [9.95, 9.606, 23.391], [8.234, 1.147, 18.205], [6.452, 2.886, 24.782], [1.276, 8.256, 21.437], [6.39, 1.862, 21.099], [4.165, 7.034, 16.613], [1.087, 4.363, 19.889], [6.447, 6.886, 23.183], [1.706, 7.312, 17.029], [1.202, 5.469, 23.666], [2.95, 4.352, 23.384], [8.201, 9.274, 25.206], [1.201, 4.031, 25.2], [4.64, 0.512, 21.547], [9.95, 8.13, 24.774], [8.379, 8.287, 20.984], [2.918, 5.635, 19.464], [6.308, 0.535, 19.627], [6.49, 3.163, 19.264], [4.608, 3.015, 20.996], [10.027, 7.083, 21.052], [4.7, 10.721, 23.682], [9.968, 3.14, 19.612], [9.953, 6.882, 23.187], [10.258, 7.846, 17.297], [8.202, 10.722, 23.684], [6.452, 4.357, 23.387], [8.202, 1.589, 25.159], [2.951, 2.884, 24.782], [1.2, 10.721, 23.683], [9.954, 4.352, 23.382], [8.204, 5.468, 23.663], [1.204, 1.587, 25.159], [4.698, 9.272, 25.202], [8.267, 4.435, 19.861], [4.702, 1.586, 25.158], [3.427, 4.848, 15.33], [1.208, 3.034, 21.445], [1.216, 4.51, 17.607], [2.398, 2.856, 19.232], [6.452, 9.61, 23.394], [8.204, 4.031, 25.197], [6.451, 1.638, 23.2], [6.45, 8.129, 24.773], [1.24, 0.495, 21.568], [8.028, 9.869, 19.607], [8.139, 0.515, 21.467], [4.7, 5.468, 23.665], [2.949, 9.607, 23.391], [4.667, 5.719, 21.453], [9.951, 1.633, 23.201], [8.243, 5.769, 21.524], [8.199, 6.834, 25.137], [6.433, 8.537, 19.502], [2.878, 1.856, 21.124], [1.237, 5.713, 21.481], [8.101, 3.027, 21.293], [4.7, 4.029, 25.198], [4.731, 9.698, 19.801], [2.993, 7.07, 21.059], [6.532, 7.174, 21.029], [1.426, 10.042, 17.715], [4.268, 3.028, 15.223], [10.072, 8.609, 13.832], [8.766, 9.253, 17.738], [3.099, 1.887, 16.221], [9.709, 5.269, 13.224], [5.079, 2.021, 13.728], [3.147, 8.79, 17.099], [9.868, 3.978, 14.696], [6.116, 3.124, 15.888], [4.498, 6.466, 14.603], [10.55, 8.065, 19.274], [7.714, 3.968, 10.523], [6.543, 5.703, 19.613], [4.694, 8.218, 21.278], [9.683, 10.463, 13.182], [10.014, 4.304, 16.595], [9.58, 6.253, 16.522], [0.34, 6.837, 13.531], [7.844, 1.981, 12.351], [2.028, 1.517, 17.777], [9.44, 0.404, 16.736], [9.921, 5.636, 19.577], [1.27, 9.615, 19.907], [2.921, 5.578, 17.287], [4.372, 4.309, 17.786], [8.376, 4.038, 17.664], [7.8, 5.311, 12.693], [3.102, 7.55, 13.742], [6.925, 1.336, 13.964], [2.87, 0.489, 19.596], [6.181, 7.382, 14.96], [10.232, 9.246, 15.707], [10.063, 10.729, 19.743], [7.106, 2.518, 17.414], [2.675, 3.949, 12.764]]}, "run_times": ["melt and quench of 2 cells with the learned potential PET-MAD, 64 runs (180 atoms): 2,368 to 6,278 s each on 4 vCPUs (AMD EPYC, Intel Xeon).", "r²SCAN relaxation, 126 runs (180 atoms): 95 to 953 s each on 16 vCPUs (AMD EPYC, Intel Xeon).", "HSE06 single point, 4 runs (180 atoms): 495 to 912 s each on 16 vCPUs (AMD EPYC, Intel Xeon)."]}